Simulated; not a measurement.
{"formula": "Ca2ZnAsP", "space_group": "Cmc2_1", "property": "lattice thermal conductivity", "of": {"temperature_K": 600}, "method": {"name": "the phonons' Boltzmann equation with three-phonon, four-phonon and isotope scattering, and wave-like tunnelling between branches, on forces from r²SCAN", "program": "The DFT code, phono3py 4.13 and FourPhonon 1.3, with our own scripts for the force constants", "known_error": "In our test of r²SCAN near 300 K on 44 crystals that are bonded in three dimensions, it lay typically 13% above single crystals' measured values and 50% above polycrystals', and one in ten was off by a factor of 2."}, "notes": ["The crystal is taken as perfectly ordered, and any mixing of its elements on one kind of site, as in a solid solution, would usually lower the conductivity, and greatly if their masses differ widely.", "The conductivity is a mean over directions, for the perfect lattice as it is at 0 K, whether or not that survives to this temperature.", "The force constants were fitted to the forces in 142 randomly displaced supercells, with Born charges found by perturbation theory with r²SCAN.", "The strongest bonds set the cubic forces' share, which says little of a loosely held atom.", "The carriers' medians are weighted by the heat that each mode carries, and that of the free path needn't be the product of the other two. These medians follow whichever modes still carry the heat, so more scattering can raise them.", "The carriers' speed along a direction is only its part that way, and the figures that name no direction are of the mean.", "Branches are counted from the lowest at each wavevector.", "The phonons' mesh has 810 wavevectors, and a listed mode's share of the heat is that of all its equivalent wavevectors together. The modes nearest Γ also stand for the longer waves that the mesh misses, so their shares, and those of the lowest frequencies, depend on the mesh.", "Tunnelling between branches is in the conductivity, and is left out of the shares of the heat and of the medians.", "An element's sites are numbered in the order in which the structure lists them.", "Wavevectors q are in the reciprocal axes of the conventional cell. After ≡ comes the shortest equivalent one.", "The remaining notes are on the crystal's structure and ground state.", "The gap in r²SCAN is typically 20 to 30% too narrow, by our tests."], "structure": {"cell": {"a": 4.108, "b": 15.558, "c": 7.16}, "sites": [["Ca", "4a", 0, 0.0335, 0], ["Ca", "4a", 0, 0.2079, 0.3452], ["Zn", "4a", 0, 0.4044, 0.1561], ["As", "4a", 0, 0.4347, 0.7932], ["P", "4a", 0, 0.169, 0.7381]], "relaxed_in": "r²SCAN", "starting_structure": "a calculated one from the Open Quantum Materials Database"}, "values": {"conductivity_W_per_m_K": 1.5, "conductivity_by_axis_W_per_m_K": {"a": 2.1, "b": 0.98, "c": 1.4}, "isotopically_pure_conductivity_W_per_m_K": 1.5, "conductivity_in_100_nm_grains_W_per_m_K": 1.3, "conductivity_by_axis_within_one_100_nm_grain_W_per_m_K": {"a": 1.8, "b": 0.85, "c": 1.2}, "frequency_below_which_heat_is_carried_in_100_nm_grains_cm-1": {"50%": 66, "90%": 173}, "percent_of_heat_by_the_lowest_three_branches_in_100_nm_grains": 68, "lattice_thermal_diffusivity_mm2_per_s": 0.84, "isochoric_heat_capacity_MJ_per_m3_K": 1.78, "heat_carriers": {"median_free_path_nm": 11, "median_speed_km_per_s": 2.7, "median_lifetime_ps": 3.6, "percent_of_heat_capacity_that_carries_half_the_heat": 0.96}, "heat_carriers_along_the_best_direction": {"median_speed_km_per_s": 2.2, "median_lifetime_ps": 3.5, "percent_of_heat_capacity_that_carries_half_the_heat": 0.73}, "heat_carriers_along_the_worst_direction": {"median_speed_km_per_s": 2.1, "median_lifetime_ps": 4.5, "percent_of_heat_capacity_that_carries_half_the_heat": 0.26}, "frequency_below_which_heat_is_carried_cm-1": {"50%": 57, "90%": 161}, "percent_of_heat_by_frequency_cm-1": {"0 to 25": 13, "25 to 50": 30, "50 to 75": 23, "75 to 100": 10, "100 to 125": 7, "125 to 150": 4, "150 to 175": 4, "175 to 200": 2, "200 to 225": 3, "over 225": 3}, "percent_of_heat_by_branch": {"1": 23, "2": 23, "3": 27, "4": 2, "5": 2, "6": 2, "7 to 30": 21}, "modes_that_carry_the_most_heat": [{"branch": 3, "at": "q = (1/15, 0, 0)", "equivalent_wavevectors": 2, "frequency_cm-1": 32, "speed_km_per_s": 5.8, "lifetime_ps": 19, "percent_of_heat": 3.8}, {"branch": 3, "at": "q = (0, 0, 1/9)", "equivalent_wavevectors": 2, "frequency_cm-1": 25, "speed_km_per_s": 4.6, "lifetime_ps": 25, "percent_of_heat": 2.9}, {"branch": 3, "at": "q = (1/15, 0, 1/9)", "equivalent_wavevectors": 4, "frequency_cm-1": 42, "speed_km_per_s": 5.5, "lifetime_ps": 9.0, "percent_of_heat": 2.8}, {"branch": 1, "at": "q = (1/15, 0, 1/9)", "equivalent_wavevectors": 4, "frequency_cm-1": 23, "speed_km_per_s": 2.9, "lifetime_ps": 21, "percent_of_heat": 1.8}, {"branch": 2, "at": "q = (1/15, 1/3, 1/9)", "equivalent_wavevectors": 8, "frequency_cm-1": 33, "speed_km_per_s": 3.0, "lifetime_ps": 9.0, "percent_of_heat": 1.8}, {"branch": 3, "at": "q = (1/15, 1/3, 1/9)", "equivalent_wavevectors": 8, "frequency_cm-1": 54, "speed_km_per_s": 4.9, "lifetime_ps": 3.5, "percent_of_heat": 1.8}, {"branch": 3, "at": "q = (0, 1/3, 1/9)", "equivalent_wavevectors": 4, "frequency_cm-1": 43, "speed_km_per_s": 4.6, "lifetime_ps": 6.5, "percent_of_heat": 1.7}, {"branch": 2, "at": "q = (1/15, 0, 0)", "equivalent_wavevectors": 2, "frequency_cm-1": 19, "speed_km_per_s": 3.5, "lifetime_ps": 24, "percent_of_heat": 1.7}], "heat_capacity_weighted_anharmonic_linewidth_percent_of_frequency": 3.5, "cubic_forces_at_classical_thermal_displacements_percent_of_harmonic": 27, "four_phonon_percent_of_heat_carrying_phonons_scattering": 11, "tunnelling_percent_of_conductivity": 16}, "ground_state": {"method": "r²SCAN", "program": "dft", "energy_above_hull_meV_per_atom": 0, "magnetic_order": "none"}, "notes_on_the_results": {"notes": ["The conductivity would be 13% higher without four-phonon scattering, and 1% lower in the relaxation-time approximation.", "Our own correction for the longest sound waves, which phono3py's mesh samples poorly, gives 10% of the conductivity.", "The grains' walls are taken to scatter every phonon. The conductivity in grains includes 0.24 W/(m K) of tunnelling, which was calculated again with the walls' scattering added to the modes' widths. The values by axis within one grain include tunnelling.", "Tunnelling isn't calculated again for the mean values without four-phonon scattering and with one isotope of each element, but is held at 0.24 W/(m K).", "By the fitted force constants, the lowest optical mode at Γ is 93 cm⁻¹, moving the atoms mostly along b, with 45% of its kinetic energy on Zn, 31% on As and 15% on Ca (11% on Ca2); and the lowest mode of the waves that double the cell, at the zone-boundary point q = (1, 0, 0) ≡ (0, 1, 0), is 48 cm⁻¹, moving the atoms mostly along c, with 38% of its kinetic energy on As, 34% on Zn and 22% on Ca (18% on Ca1). A mode can be low because its atoms are heavy, so these shares needn't show which atom is held most loosely.", "A separate calculation of its harmonic spectrum, by frozen waves, found no imaginary mode at its own wavevectors."]}, "run_times": {"this_property": ["Drawing of randomly displaced supercells: 2 s on 4 vCPUs (AMD EPYC).", "r²SCAN single point, 94 runs: from 7 s (40 atoms, 2×2×2 k-mesh) to 38 s (50 atoms, 3×3×3 k-mesh) on 16 vCPUs (AMD EPYC), summing to 19 min.", "r²SCAN single point, 52 runs: from 13 s (30 atoms, 2×2×2 k-mesh) to 23 s (50 atoms, 4 k-points) on 4 vCPUs (AMD EPYC), summing to 15 min.", "r²SCAN DFPT permittivity and Born charges with their ground state (10 atoms, 144 k-points, further k-points of its own for the field's response): 38 s on 16 vCPUs (AMD EPYC).", "phono3py and FourPhonon, phonon Boltzmann transport with three-phonon scattering and randomly sampled four-phonon processes, after a fit of force constants to given forces (10 atoms, 810 three-phonon q-points): 4.0 min on 16 vCPUs (AMD EPYC).", "Together these used 7.4 vCPU-hours."]}}